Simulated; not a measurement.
{"formula": "CoIr", "space_group": "P2/m", "property": "orbital make-up of the electronic states", "method": {"name": "r²SCAN, with Löwdin's projections of the states", "program": "our DFT code", "known_error": "In our tests on 61 crystals, our DFT code and VASP agreed within 0.05 eV on a centre and 1 point on a share nine times in ten, but another choice of orbitals often changes a share by 10 to 60% of itself, and typically moves a centre by 0.1 eV, or by 0.3 for an early metal's d and 0.7 for a metal's p."}, "notes": ["Our DFT code projects the states on free atoms' orbitals, made orthogonal by Löwdin's method, and our own script averages over energy, so counts and shares are approximate.", "A shell's centre is the mean energy of the middle 80% of its filled states, over all its element's atoms, and its marks are the means around their 10% and 90% points. Its count includes its share of the bonds, so a formally empty shell has one too.", "Energies are from the Fermi level, and states are counted down to −12 eV. A shell may have gaps between its marks, so its centre is a mean and needn't be a level. Weight in a distant band can pull a mark far out, and the centre too.", "Densities of states are of both spins, and are converged to about 5%, except beside narrow peaks and in dips. Those at the Fermi level are averaged over about 0.1 eV, so beside a steep edge they take in its tail.", "The rest of the states lies in shells that aren't named, such as most elements' outer s, or in no orbital, as between the atoms. Most metals' empty p shells aren't projected on, so their neighbours' counts and shares take in part of that weight.", "These states are calculated without spin–orbit coupling, which would split Ir 5d.", "The remaining notes are on the crystal's structure and ground state.", "r²SCAN puts the magnetic metals Cr, Fe and Co too low in energy beside many of their compounds, so one that has been made can seem unstable, most of all where that element is among its competing phases.", "r²SCAN can give a metal moments that are too large, or that the real one lacks, and can choose the wrong order."], "caution": "The crystal's structure or ground state is in some doubt; see the notes after the results.", "values": {"filled_shells": {"Co 3d": {"electrons_per_atom": 7.6, "centre_eV": -2.89, "lower_mark_eV": -5.4, "upper_mark_eV": -0.7}, "Ir 5d": {"electrons_per_atom": 8.0, "centre_eV": -3.65, "lower_mark_eV": -6.2, "upper_mark_eV": -0.8}}, "states_at_the_fermi_level_per_eV_per_atom": 1.02, "mean_states_per_eV_per_atom_in_ranges_from_the_fermi_level": {"−1.5 to 0 eV": 1.19, "−0.3 to 0 eV": 1.09, "0 to 0.3 eV": 0.93, "0 to 1.5 eV": 1.13}, "shares_at_the_fermi_level_percent": {"Co 3d": 48, "Ir 5d": 45, "the rest": 7}, "states_at_the_fermi_level_per_eV_per_atom_of_its_element": {"Co 3d": 0.97, "Ir 5d": 0.92}}, "structure": {"cell": {"a": 4.461, "b": 2.693, "c": 12.678, "beta": 95.58}, "sites": [["Co", "2m", 0.0952, 0, 0.25], ["Co", "2m", 0.1847, 0, 0.5819], ["Co", "2m", 0.2906, 0, 0.915], ["Ir", "2n", 0.2078, 0.5, 0.0842], ["Ir", "2n", 0.298, 0.5, 0.4167], ["Ir", "2n", 0.3875, 0.5, 0.7477]], "relaxed_in": "r²SCAN", "starting_structure": "a calculated one from the Alexandria database"}, "ground_state": {"method": "r²SCAN", "program": "our DFT code", "energy_above_hull_meV_per_atom": 52, "magnetic_order": "antiferromagnetic"}, "notes_on_the_results": {"notes": ["Within 1.5 eV of the Fermi level the density of states, per eV and atom and averaged over about 0.1 eV, is highest (1.77) at +0.95 eV. Within 1.5 eV of the Fermi level it is lowest (0.48) at the upper end of that range.", "The remaining notes are on the crystal's structure and ground state.", "Another structure of this formula, one from the Materials Project in space group P-6m2, lies 41 meV per atom below the crystal."]}, "run_times": {"this_property": ["Our DFT code, r²SCAN single point with density of states (24 atoms, 156 k-points, 1,152-point k-mesh for the density of states, spin-polarised): 5.8 min on 16 vCPUs (Intel Xeon)."]}}